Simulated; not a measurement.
{"formula": "BaSrPuN3", "space_group": "C2/c", "property": "band gap", "method": {"name": "HSE06, without phonons or spin–orbit coupling", "program": "dft", "known_error": "We have no test on such magnets, and in our tests on four magnetic dioxides of actinides HSE06 missed the measured gap by 0.3 eV on average."}, "notes": ["The least direct gap is taken within one spin.", "HSE06's band edges were sought on its k-mesh, at points where the ground state's bands lie at or near their edges, and where its own levels pointed to a narrower gap. So a place that symmetry doesn't fix is usually taken from those bands, and is only rough.", "Spin–orbit coupling, which is left out, splits a partly filled f shell, and may change this gap markedly.", "Coordinates of k are in the reciprocal axes of the conventional cell.", "The remaining notes are on the crystal's structure and ground state.", "A partly filled 5f shell has several states in r²SCAN, and a calculation can end in one that is up to 0.1 eV per atom above the lowest, with another gap and another ranking of the magnetic orders.", "r²SCAN puts the filled 5f levels of plutonium too high and the empty ones too low, so the real gap may be much wider than r²SCAN's.", "r²SCAN can choose the wrong magnetic order, or give one to a crystal that really has none."], "caution": "The crystal's structure or ground state is in some doubt; see the notes after the results.", "structure": {"cell": {"a": 6.161, "b": 12.805, "c": 6.069, "beta": 99.38}, "sites": [["Ba", "4e", 0, 0.2438, 0.25], ["Sr", "4e", 0, 0.5761, 0.25], ["Pu", "4e", 0, 0.9377, 0.25], ["N", "4e", 0, 0.7717, 0.25], ["N", "8f", 0.2097, 0.0446, 0.5068]], "relaxed_in": "r²SCAN", "starting_structure": "a calculated one from the Alexandria database"}, "values": {"band_gap_eV": 1.14, "gap_type": "indirect", "valence_top_at": "near k = (0, 0.97, 0)", "conduction_bottom_at": "near k = (0.17, 1, −0.08)", "least_direct_gap_eV": 1.23, "least_direct_gap_at": "near k = (0, 0.97, 0)", "band_gap_with_spin_orbit_eV": null}, "ground_state": {"method": "r²SCAN", "program": "dft", "energy_above_hull_meV_per_atom": 70, "band_gap_eV": 0.43, "band_gap_with_spin_orbit_eV": 0.35, "magnetic_order": "ferromagnetic"}, "notes_on_the_results": {"notes": ["At their nearest, the two edges' k-points lie 0.18 Å⁻¹ apart.", "Both edges belong to the majority spin.", "HSE06 with spin–orbit coupling isn't set up here for magnets. The change that the coupling makes in r²SCAN would leave a gap of 1.06 eV, but what it does to this partly filled shell there needn't hold in HSE06.", "The remaining notes are on the crystal's structure and ground state.", "The ground state's moments on plutonium are the spins alone, without the orbital moments that spin–orbit coupling brings. The real moments on plutonium, and their order, may be quite different, or they may vanish."]}, "run_times": {"this_property": ["HSE06 single point with band energies (12 atoms, 32 k-points, bands at 6 k-points, spin-polarised): 11 min on 16 vCPUs (Intel Xeon).", "PBEsol+U single point, 6 runs (12 atoms, 12 k-points, spin-polarised): 7 to 17 s each on 4 vCPUs (AMD EPYC), summing to 72 s.", "PBEsol+U search for the lowest filling of the orbitals (12 atoms, 12 k-points, spin-polarised, light settings): 13 s on 4 vCPUs (AMD EPYC).", "HSE06 single point (12 atoms, 32 k-points, spin-polarised): 2.9 min on 16 vCPUs (Intel Xeon).", "Together these used 3.7 vCPU-hours."]}}